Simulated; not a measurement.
{"formula": "AuRhS2", "space_group": "R-3m", "property": "orbital make-up of the electronic states", "method": {"name": "r²SCAN, with Löwdin's projections of the states", "program": "our DFT code", "known_error": "In our tests on 61 crystals, our DFT code and VASP agreed within 0.05 eV on a centre and 1 point on a share nine times in ten, but another choice of orbitals often changes a share by 10 to 60% of itself, and typically moves a centre by 0.1 eV, or by 0.3 for an early metal's d and 0.7 for a metal's p."}, "notes": ["Our DFT code projects the states on free atoms' orbitals, made orthogonal by Löwdin's method, and our own script averages over energy, so counts and shares are approximate.", "A shell's centre is the mean energy of the middle 80% of its filled states, over all its element's atoms, and its marks are the means around their 10% and 90% points. Its count includes its share of the bonds, so a formally empty shell has one too.", "Energies are from the valence-band top, and states are counted down to −12 eV, or −17 for S 3p. A shell may have gaps between its marks, so its centre is a mean and needn't be a level. Weight in a distant band can pull a mark far out, and the centre too.", "The shares of the highest filled and the lowest empty state are means over any states that are degenerate with them. Those within 0.3 eV can differ, since a flatter band nearby can outweigh that state.", "The rest of the states lies in shells that aren't named, such as most elements' outer s, or in no orbital, as between the atoms. Most metals' empty p shells aren't projected on, so their neighbours' counts and shares take in part of that weight.", "These states are calculated without spin–orbit coupling, which would split Au 5d."], "values": {"filled_shells": {"Au 5d": {"electrons_per_atom": 9.5, "centre_eV": -3.13, "lower_mark_eV": -5.1, "upper_mark_eV": -1.8}, "Rh 4d": {"electrons_per_atom": 7.8, "centre_eV": -2.59, "lower_mark_eV": -5.5, "upper_mark_eV": -0.7}, "S 3p": {"electrons_per_atom": 4.4, "centre_eV": -3.92, "lower_mark_eV": -6.5, "upper_mark_eV": -0.8}}, "shares_within_0.3_eV_of_the_valence_band_top_percent": {"S 3p": 59, "Rh 4d": 29, "Au 5d": 9, "the rest": 2}, "shares_within_0.3_eV_of_the_conduction_band_bottom_percent": {"Rh 4d": 47, "S 3p": 19, "Au 5d": 4, "the rest": 29}, "shares_of_the_highest_filled_state_percent": {"S 3p": 68, "Rh 4d": 18, "Au 5d": 13, "the rest": 2}, "shares_of_the_lowest_empty_state_percent": {"Rh 4d": 50, "S 3p": 14, "Au 5d": 5, "the rest": 30}}, "structure": {"cell": {"a": 3.548, "c": 20.897}, "sites": [["Au", "3a", 0, 0, 0], ["Rh", "3b", 0, 0, 0.5], ["S", "6c", 0, 0, 0.1099]], "relaxed_in": "r²SCAN", "starting_structure": "a calculated one from the Open Quantum Materials Database"}, "ground_state": {"method": "r²SCAN", "program": "our DFT code", "energy_above_hull_meV_per_atom": 0, "magnetic_order": "none"}, "notes_on_the_results": {"notes": ["The remaining notes are on the crystal's structure and ground state.", "The crystal's relaxation began in space group P2_1/m with 8 atoms in the primitive cell, and ended within 0.03 Å of the higher symmetry of space group R-3m.", "At its size, the gap in r²SCAN is typically 20 to 40% too narrow, by our tests, and can be under half the real one."]}, "run_times": {"this_property": ["Our DFT code, r²SCAN single point with density of states (4 atoms, 8×8×8 k-mesh, 18×18×18 k-mesh for the density of states): 16 s on 4 vCPUs (AMD EPYC)."]}}